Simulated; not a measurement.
{"formula": "CeMgCl6", "space_group": "C2/m", "property": "refractive index and optical absorption", "method": {"name": "r²SCAN+rVV10 by independent particles, moved to HSE06's gap, without excitons, local fields, phonons or spin–orbit coupling", "program": "dft", "known_error": "In our tests on 54 crystals with direct gaps over 1.2 eV, it missed the refractive index measured below the gap by 3% on average, while Abbe numbers were about a quarter too high, and absorption near the edge was often only half the measured."}, "notes": ["Local fields would lower the index and the absorption most for light polarised perpendicular to its layers. In our tests on four layered semiconductors, that index less the one within the layers was 0.2 to 0.6 too high, so a large birefringence may be half the real one, and a small one many times too small or of the wrong sign. r²SCAN+rVV10 misplaces the f levels of Ce, so the transitions from or to them are unreliable.", "The onsets share the error of HSE06's gap. In our three tests on gaps that end in an empty f level, HSE06 without spin–orbit coupling lay 0 to 1.1 eV above the measured optical gap.", "Coordinates of k are in the reciprocal axes of the conventional cell.", "The remaining notes are on the crystal's structure and ground state.", "The gap of a halide in r²SCAN+rVV10 is typically 25 to 35% too narrow, by our tests."], "structure": {"cell": {"a": 6.381, "b": 10.874, "c": 6.374, "beta": 107.08}, "sites": [["Ce", "2a", 0, 0, 0], ["Mg", "2d", 0, 0.5, 0.5], ["Cl", "4i", 0.2516, 0, 0.7431], ["Cl", "8j", 0.2346, 0.3408, 0.7388]], "relaxed_in": "r²SCAN+rVV10", "starting_structure": "a calculated one from the Alexandria database"}, "values": {"refractive_index_at_long_wavelengths": 1.9, "electronic_permittivity": 3.61, "refractive_index_at_589_nm": 2.0, "refractive_index_at_589_nm_by_polarisation": {"along b": 1.92, "at 47° from c": 2.04, "at 30° from a": 2.05}, "birefringence_at_long_wavelengths": 0.095, "birefringence_at_589_nm": 0.136, "abbe_number": 8.7, "onset_of_direct_absorption_at_1_per_μm_eV": 2.94, "onset_above_band_gap_eV": 0.16, "onset_of_direct_absorption_at_10_per_μm_eV": 3.12, "direct_absorption_at_589_nm_per_μm": 0, "efficiency_of_an_ideal_solar_cell_0.5_μm_thick_by_direct_absorption_percent": 5.2}, "ground_state": {"method": "r²SCAN+rVV10", "program": "dft", "energy_above_hull_meV_per_atom": 53, "magnetic_order": "none"}, "notes_on_the_results": {"notes": ["Every transition is moved up by 1.30 eV, which makes the least direct gap 2.80 eV, as in HSE06. That is also its band gap, to within 0.02 eV.", "The transition across r²SCAN+rVV10's least direct gap, at a point near k = (0.57, 0, −0.59), is forbidden or nearly so: its Kane energy 2|p|²/m is under 0.01 eV. No transition at that point up to 3.0 eV higher has a mean Kane energy of 1 eV.", "Some polarisation reaches 1 per μm at 2.92 eV, and at 3.07 eV all of them do, a spread of 0.15 eV. The first polarisation lies at 32° from a and the last along b, 90° apart.", "Up to 10 eV, the mean ε₂, smoothed by 0.1 eV, has peaks of 2.7 at 3.4 eV, 2.1 at 5.0 eV, 4.0 at 7.5 eV and 1.4 at 8.8 eV.", "Sunlight (AM1.5G) offers 3.2 mA/cm² above the band gap of 2.78 eV, of which a film 500 nm thick on a mirror, with no reflection at its front, absorbs 2.3. With only the radiative loss of a perfect absorber with that gap, a film's efficiency would be 5.2%.", "Spin–orbit coupling, which is left out, narrows the band gap by 0.09 eV, and may move the onsets by as much. The Abbe number would be lower, with the edge so near to blue light."]}, "run_times": {"this_property": ["HSE06 single point with band energies (8 atoms, 84 k-points, bands at 9 k-points): 2.2 min on 16 vCPUs (Intel Xeon).", "r²SCAN+rVV10 single point with independent-particle optics (8 atoms, 84 k-points, 83 bands, k·p interpolation between the k-points): 69 s on 4 vCPUs (Intel Xeon).", "r²SCAN+rVV10 single point with independent-particle optics (8 atoms, 84 k-points, 1 k-point for the optics, 25 empty bands): 57 s on 4 vCPUs (Intel Xeon).", "Together these used 43 vCPU-minutes."]}}